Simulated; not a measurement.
{"formula": "Ni6PtSb", "space_group": "P-6m2", "property": "Bader charges", "method": {"name": "r²SCAN, with Bader's analysis of the density", "program": "our DFT code", "known_error": "In our tests on over 100 crystals, our DFT code's and VASP's mean charges of an element differed by 0.01 e in the median, and by about 0.3 e at most, in perchlorates, where our DFT code's match a calculation with all the electrons."}, "notes": ["A Bader charge is not an oxidation state: in a salt it's usually smaller, and in an alloy it also counts how the atoms share the space.", "Our own script averages the atoms' charges, and gives any maximum of the density on a bond between two like atoms of a non-metal or metalloid to those atoms.", "Electrons between the atoms, as in an electride, count as an atom's unless the density has a maximum there.", "The values leave out spin–orbit coupling.", "The remaining notes are on the crystal's structure and ground state.", "r²SCAN can give a metal moments that are too large, or that the real one lacks, and can choose the wrong order."], "values": {"mean_charges_e": {"Ni": 0.06, "Pt": -0.67, "Sb": 0.32}, "mean_basin_volumes_Å3": {"Ni": 10.7, "Pt": 17.0, "Sb": 16.2}}, "structure": {"cell": {"a": 5.161, "c": 4.232}, "sites": [["Ni", "3j", 0.5075, 0.4925, 0], ["Ni", "3k", 0.8308, 0.1692, 0.5], ["Pt", "1a", 0, 0, 0], ["Sb", "1d", "1/3", "2/3", 0.5]], "relaxed_in": "r²SCAN", "starting_structure": "a calculated one from the Alexandria database"}, "ground_state": {"method": "r²SCAN", "program": "our DFT code", "energy_above_hull_meV_per_atom": 63, "magnetic_order": "ferromagnetic"}, "run_times": {"this_property": ["Our DFT code, r²SCAN single point with Bader charges (8 atoms, 1,200 k-points, spin-polarised): 2.3 min on 4 vCPUs (AMD EPYC)."]}}